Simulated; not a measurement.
{"formula": "Na3CeY2O6", "space_group": "C2/m", "property": "electric field gradients and quadrupole couplings", "method": {"name": "r²SCAN+U (U = 1 eV on Ce)", "program": "dft", "known_error": "In our tests on 74 crystals, none a known magnet or with a U, 83 quadrupole couplings lay typically 10% from the measured ones, but small ones can be far off, and in four salts with nearly degenerate d orbitals Fe's Mössbauer splittings were mostly 1.6 to 3 times too large."}, "notes": ["The gradients are for atoms at rest. Vzz is the tensor's principal value of largest size. A coupling is the size of eQVzz/h, for the isotope's tabulated quadrupole moment Q (Stone, IAEA, INDC(NDS)-0833, 2021). A site's number counts its element's sites in the structure's order.", "Spin–orbit coupling is left out, which can move the gradients at and beside Ce. In our tests it moved some heavy elements' by next to nothing, and Bi's in Bi₂Se₃ by over half.", "The gradients are those of the magnetic state, whose order, uneven filling of the orbitals or slight distortion can give a site a gradient or an asymmetry that the structure's symmetry forbids. Where it makes a site's atoms differ, the largest is given. An NQR line leaves out the hyperfine field of that order, which would split it.", "The remaining notes are on the crystal's structure and ground state.", "In our tests on UO₂, CeO₂ and CeF₃, the gap in r²SCAN+U was about 1 to 3 eV too narrow (against the measured gaps in Chen and Kaltsoyannis, J. Phys. Chem. C 126, 11426, 2022; Lukens et al., Chemical Science, 2023; and Itoh et al., Journal of Luminescence, 2009).", "r²SCAN+U can choose the wrong magnetic order, or give one to a crystal that really has none."], "caution": "Some of these results are doubtful; see the notes after them.", "structure": {"cell": {"a": 6.01, "b": 10.418, "c": 5.866, "beta": 109.88}, "sites": [["Na", "2a", 0, 0, 0], ["Na", "4g", 0, 0.3288, 0], ["Ce", "2d", 0, 0.5, 0.5], ["Y", "4h", 0, 0.1665, 0.5], ["O", "4i", 0.2256, 0, 0.7158], ["O", "8j", 0.2439, 0.3272, 0.7141]], "relaxed_in": "r²SCAN+U (U = 1 eV on Ce)", "starting_structure": "a calculated one from the Alexandria database"}, "values": {"sites": {"Na1": {"Vzz_1e21_V_per_m2": -0.65, "asymmetry": 0.55, "Vzz_axis": "towards a neighbouring O", "isotope": "23Na", "quadrupole_coupling_size_MHz": 1.64, "highest_NQR_line_MHz": 0.861}, "Na2": {"Vzz_1e21_V_per_m2": -0.3, "asymmetry": 0.73, "Vzz_axis": "at 41° to its shortest bond (to O)", "isotope": "23Na", "quadrupole_coupling_size_MHz": 0.748, "highest_NQR_line_MHz": 0.406}, "Ce": {"Vzz_1e21_V_per_m2": null}, "Y": {"Vzz_1e21_V_per_m2": 6.29, "asymmetry": 0.03}, "O1": {"Vzz_1e21_V_per_m2": -0.77, "asymmetry": 0.81, "isotope": "17O", "quadrupole_coupling_size_MHz": 0.477, "highest_NQR_line_MHz": 0.13}, "O2": {"Vzz_1e21_V_per_m2": -0.73, "asymmetry": 0.55, "isotope": "17O", "quadrupole_coupling_size_MHz": 0.454, "highest_NQR_line_MHz": 0.129}}}, "ground_state": {"method": "r²SCAN+U", "program": "dft", "energy_above_hull_meV_per_atom": 26, "magnetic_order": "ferromagnetic", "kind_of_order_is_decided_in_this_method": false}, "notes_on_the_results": {"notes": ["In 10²¹ V/m², Vzz comes out as +16.2 (asymmetry 0.06) at Ce. That isn't given as a value, since the f shell may be partly filled, and this calculation can't be relied on for which of its orbitals are filled.", "Where the asymmetry is near 1, Vzz's sign and axis say little.", "The remaining notes are on the crystal's structure and ground state.", "The magnetic order is undecided, since the lowest states are too close to rank with confidence.", "The gap depends on the order: in r²SCAN+U and on the same k-points, another state, with opposed spins and no net moment, has a gap that is 0.05 eV wider.", "The electrons with a U may settle in several states, and this is the lowest that a search found in this cell."]}, "run_times": {"this_property": ["r²SCAN+U single point with electric field gradients (12 atoms, 240 k-points, spin-polarised): 24 s on 16 vCPUs (Intel Xeon)."]}}